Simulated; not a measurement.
{"formula": "K2Hg2Te2S", "space_group": "C2/m", "property": "band gap", "method": {"name": "HSE06, without phonons or spin–orbit coupling, but for the values that name the coupling", "program": "dft", "known_error": "In our tests on 150 semiconductors to which it gave 1 to 4 eV, HSE06 missed the measured gap by 0.3 eV on average, and was up to about 1 eV too narrow in ionic ones."}, "notes": ["HSE06's band edges were sought on its k-mesh, at points where the ground state's bands lie at or near their edges, and where its own levels pointed to a narrower gap. So a place that symmetry doesn't fix is usually taken from those bands, and is only rough.", "The change that spin–orbit coupling makes to the gap is from HSE06 made self-consistent with it.", "In our tests on 16 gaps under 4 eV, HSE06 with the coupling was 0.2 eV narrower than measured on average, and it can be 1 eV narrower in an ionic crystal.", "Coordinates of k are in the reciprocal axes of the conventional cell."], "values": {"band_gap_eV": 1.29, "gap_type": "indirect", "valence_top_at": "near k = (0.22, 0, 0)", "conduction_bottom_at": "near k = (0.83, 0, 0.16)", "least_direct_gap_eV": 1.5, "least_direct_gap_at": "zone-boundary point k = (1, 0, 0)", "band_gap_with_spin_orbit_eV": 1.12, "least_direct_gap_with_spin_orbit_eV": 1.36}, "structure": {"cell": {"a": 14.999, "b": 4.546, "c": 8.216, "beta": 124.96}, "sites": [["K", "4i", 0.4492, 0, 0.1933], ["Hg", "4i", 0.1967, 0, 0.2885], ["Te", "4i", 0.1753, 0, 0.6423], ["S", "2a", 0, 0, 0]], "relaxed_in": "r²SCAN+rVV10", "starting_structure": "a calculated one from the Alexandria database"}, "ground_state": {"method": "r²SCAN+rVV10", "program": "dft", "energy_above_hull_meV_per_atom": 31, "band_gap_eV": 0.83, "band_gap_with_spin_orbit_eV": 0.71, "magnetic_order": "none"}, "run_times": {"this_property": ["HSE06 single point with band energies, 2 runs (7 atoms): 10 s (24 k-points, bands at 2 k-points) and 24 s (72 k-points, bands at 7 k-points) on 16 vCPUs.", "HSE06+SOC single point with band energies (7 atoms, 24 k-points, bands at 2 k-points): 60 s on 16 vCPUs (AMD EPYC).", "Together these used 25 vCPU-minutes."]}}